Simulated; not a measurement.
{"formula": "PaPu6O12", "space_group": "R-3", "property": "orbital make-up of the electronic states", "method": {"name": "r²SCAN+U (U = 1 eV on Pu), with Löwdin's projections of the states", "program": "dft", "known_error": "We haven't tested it with a U on an f shell, and without a U another choice of orbitals often changes a share by 10 to 60% of itself, and typically moves a centre by 0.1 eV, or by 0.3 for an early metal's d and 0.7 for a metal's p."}, "notes": ["The DFT code projects the states on free atoms' orbitals, made orthogonal by Löwdin's method, and our own script averages over energy, so counts and shares are approximate.", "A shell's centre is the mean energy of the middle 80% of its filled states, over all its element's atoms, and its marks are the means around their 10% and 90% points. Its count includes its share of the bonds, so a formally empty shell has one too.", "What a shell has below the lowest energy that is counted, as in the 2s bands of N, O and F, is left out, so its count can be short.", "Energies are from the Fermi level, and states are counted down to −12 eV. A shell may have gaps between its marks, so its centre is a mean and needn't be a level. Weight in a distant band can pull a mark far out, and the centre too.", "The U lowers the filled states of the shell that it acts on and raises the empty ones, so these figures depend on its size.", "In reality the 5f states of Pa and Pu are much changed by spin–orbit coupling and by correlation, which are left out, so their figures are only a rough guide.", "Densities of states are of both spins, and are converged to about 5%, except beside narrow peaks and in dips. Those at the Fermi level are averaged over about 0.1 eV, so beside a steep edge they take in its tail.", "The rest of the states lies in shells that aren't named, such as most elements' outer s, or in no orbital, as between the atoms. Most metals' empty p shells aren't projected on, so their neighbours' counts and shares take in part of that weight.", "The d shells of Pa and Pu are wide enough to take in part of the neighbours' states, so their weight in the filled states and at the Fermi level can be too high.", "The remaining notes are on the crystal's structure and ground state.", "Few compounds of Pa have been made, so a missing competing phase is likelier than usual.", "r²SCAN+U can choose the wrong magnetic order, or give one to a crystal that really has none."], "caution": "The crystal's structure or ground state is in some doubt; see the notes after the results.", "structure": {"cell": {"a": 10.262, "c": 9.671}, "sites": [["Pa", "3a", 0, 0, 0], ["Pu", "18f", 0.0444, 0.2533, 0.6504], ["O", "18f", 0.0349, 0.2237, 0.4008], ["O", "18f", 0.0396, 0.2031, 0.891]], "relaxed_in": "r²SCAN+U (U = 1 eV on Pu)", "starting_structure": "a calculated one from the Alexandria database"}, "values": {"filled_shells": {"Pa 6d": {"electrons_per_atom": 1.6, "centre_eV": -5.49, "lower_mark_eV": -6.1, "upper_mark_eV": -4.0}, "Pa 5f": {"electrons_per_atom": 1.5, "centre_eV": -4.07, "lower_mark_eV": -5.3, "upper_mark_eV": -2.3}, "Pu 6d": {"electrons_per_atom": 1.2, "centre_eV": -4.85, "lower_mark_eV": -5.9, "upper_mark_eV": -3.3}, "Pu 5f": {"electrons_per_atom": 5.1, "centre_eV": -1.17, "lower_mark_eV": -3.4, "upper_mark_eV": -0.2}, "O 2p": {"electrons_per_atom": 4.7, "centre_eV": -4.36, "lower_mark_eV": -5.7, "upper_mark_eV": -3.1}}, "states_at_the_fermi_level_per_eV_per_atom": 0.63, "mean_states_per_eV_per_atom_in_ranges_from_the_fermi_level": {"−1.5 to 0 eV": 0.83, "−0.3 to 0 eV": 0.88, "0 to 0.3 eV": 0.17, "0 to 1.5 eV": 0.25}, "shares_at_the_fermi_level_percent": {"Pu 5f": 93, "O 2p": 4, "Pa 5f": 1, "Pu 6d": 1, "the rest": 1}, "states_at_the_fermi_level_per_eV_per_atom_of_its_element": {"Pa 6d": 0.014, "Pa 5f": 0.11, "Pu 6d": 0.018, "Pu 5f": 1.85, "O 2p": 0.044}}, "ground_state": {"method": "r²SCAN+U", "program": "dft", "energy_above_hull_meV_per_atom": 1, "magnetic_order": "ferromagnetic"}, "notes_on_the_results": {"notes": ["Within 1.5 eV of the Fermi level the density of states, per eV and atom and averaged over about 0.1 eV, is highest (1.16) at −0.95 eV. It stays above half of that from −1.78 to −0.43 eV, which reaches beyond those 1.5 eV. Unaveraged, it is under 0.002, as in a gap or a very light band, from about +0.07 to +0.82 eV.", "The remaining notes are on the crystal's structure and ground state.", "The ground state's moments on plutonium are the spins alone, without the orbital moments that spin–orbit coupling brings. The real moments on plutonium, and their order, may be quite different, or they may vanish.", "An order of the f orbitals shifts atoms by up to 0.03 Å, which is averaged out in the structure that is given.", "The electrons with a U may settle in several states, and this is the lowest that a search found in this cell.", "The ground state's Fermi level lies less than 0.1 eV below a gap of about 0.8 eV, with 1 hole between them for every 19 atoms. r²SCAN puts the filled 5f levels of protactinium too high and the empty ones too low, which can close a gap, and then makes its magnetic order unreliable. Such salts are usually insulators, so the real crystal may well have a gap.", "Spin–orbit coupling takes the ground state's density of states at the Fermi level from 0.63 to 0.76 per eV per atom."]}, "run_times": {"this_property": ["r²SCAN+U single point with density of states (19 atoms, 6×6×6 k-mesh, 10×10×10 k-mesh for the density of states, spin-polarised): 7.2 min on 16 vCPUs (Intel Xeon)."]}}